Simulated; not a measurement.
{"formula": "Er2(C2O4)(HPO3)2·4H2O", "space_group": "P-1", "property": "band gap under pressure", "method": {"name": "r²SCAN, from cells of slightly less and more volume with the shape and atoms relaxed, at 0 K", "program": "our DFT code", "known_error": "In our tests of r²SCAN on nine mostly stiff crystals without moments, the gap's dE/d ln V was on average 1.0 eV from the measured one and its dE/dP 7 meV per GPa, though a soft crystal's error per GPa can be many times that; none of those tests used our PAW files with 4f in the core."}, "notes": ["With 4f held in the core, the band edges are those of the other electrons, and the real crystal may have a 4f level between them.", "The remaining notes are on the crystal's structure and ground state.", "Er is calculated as trivalent, with its 4f electrons held in the core, so their moment and levels are left out. Its PAW file is pslibrary's, regenerated with an added f projector that was set by agreement with VASP.", "The gap in r²SCAN is usually too narrow, but the 4f levels that are left out, above all Pr's and Tb's, can really lie inside a wide gap, and make the real one narrower still."], "caution": "Some of these results are doubtful; see the notes after them.", "structure": {"cell": {"a": 6.395, "b": 6.801, "c": 7.5, "alpha": 110.76, "beta": 94.67, "gamma": 91}, "sites": [["Er", "2i", 0.1228, 0.2211, 0.4338], ["H", "2i", 0.1655, 0.5162, 0.8169], ["H", "2i", 0.275, 0.3202, 0.8519], ["H", "2i", 0.391, 0.7094, 0.2957], ["H", "2i", 0.5465, 0.152, 0.9314], ["H", "2i", 0.5435, 0.7628, 0.8722], ["C", "2i", 0.0646, 0.9074, 0.0011], ["P", "2i", 0.3327, 0.747, 0.4794], ["O", "2i", 0.0597, 0.7553, 0.8448], ["O", "2i", 0.1642, 0.9227, 0.1559], ["O", "2i", 0.1796, 0.5671, 0.4702], ["O", "2i", 0.1987, 0.9428, 0.5371], ["O", "2i", 0.2002, 0.3688, 0.7567], ["O", "2i", 0.4229, 0.212, 0.9926], ["O", "2i", 0.4672, 0.2289, 0.3897]], "relaxed_in": "r²SCAN", "starting_structure": "a measured one from the Crystallography Open Database"}, "values": {"gap_slope_with_pressure_meV_per_GPa": 10.7, "gap_slope_with_log_volume_eV": -0.49, "least_direct_gap_slope_with_log_volume_eV": 0.14, "hydrostatic_bulk_modulus_GPa": 45.5}, "ground_state": {"method": "r²SCAN", "program": "our DFT code", "energy_above_hull_meV_per_atom": 114, "band_gap_eV": 4.28, "magnetic_order_without_4f_moments": "none"}, "notes_on_the_results": {"notes": ["With 2% less and more volume (steps of 0.02 in ln V), and the shape and atoms relaxed, the pressure changes by +0.95 and −0.87 GPa, which is a bulk modulus of 45.5 GPa. Each 1% of volume changes a by 0.23%, b by 0.22% and c by 0.70%, and the angles too.", "The r²SCAN gap changes by +9 meV when squeezed and by −10 meV when stretched, so dE/d ln V is −0.49 eV and dE/dP is 10.7 meV per GPa.", "The least direct gap changes by −4 meV when squeezed and by +1 meV when stretched, so its dE/d ln V is 0.14 eV and its dE/dP is −3.0 meV per GPa. The two sides differ, so that slope is rough.", "A slope of under 1 eV in the volume is within the method's error, so even its sign is unsure."]}, "run_times": {"this_property": ["Our DFT code, r²SCAN relaxation in a fixed cell, 11 runs (30 atoms, 120 k-points): from 14 s (1 step) to 54 s (7 steps) on 16 vCPUs (AMD EPYC), summing to 5.6 min.", "Our DFT code, r²SCAN single point with band energies, 3 runs (30 atoms, 36 k-points, bands at 84 k-points): 11 to 14 s each on 16 vCPUs (AMD EPYC), summing to 36 s.", "Together these used 99 vCPU-minutes."]}}